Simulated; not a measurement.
{"formula": "ZrNiSn", "space_group": "F-43m", "property": "point defect", "of": {"defect": "Ga on Sn's site"}, "method": {"name": "HSE06 supercell at one k-point, with the atoms held where r²SCAN left them after a search in PBEsol, and corrected for its size", "program": "VASP 6.6.1, with our DFT code for the band gap and the permittivities, and pydefect 0.10.1 for the correction"}, "notes": ["Charges from +1 to −1 were calculated, in a supercell of 48 atoms whose images lie 10.6 Å apart. There, at one mean-value k-point, away from Γ, VASP relaxed eight defect structures with PBEsol, and then, with r²SCAN, the best at each charge that the defect held. A relaxation stops, often at its first step in the second functional, once it is predicted to gain under 4 meV more in the first or 8 meV in the second, and that gain is counted. One that runs out of steps may have up to 50 meV left. The size correction (after Kumagai and Oba) uses a static permittivity of 25.", "This method can miss carriers that trap themselves on low-spin Co in its oxides, so it may miss one on Ni here, and a shallow level may in truth be deep.", "Only the nearest neighbours are listed, so longer bonds may be left out.", "A shallow level's depth isn't the hybrid's own, since the model takes its mass and permittivity from the study in r²SCAN.", "The remaining notes are on the crystal's structure and ground state.", "In an intermetallic compound, boride, carbide or silicide of a transition metal, the gap in r²SCAN can be too wide as well as too narrow."], "caution": "Some of these results are doubtful; see the notes after them.", "structure": {"cell": {"a": 6.114}, "sites": [["Zr", "4a", 0, 0, 0], ["Ni", "4c", 0.25, 0.25, 0.25], ["Sn", "4b", 0.5, 0.5, 0.5]], "relaxed_in": "r²SCAN", "starting_structure": "a calculated one from the Materials Project"}, "values": {"host_band_gap_eV": 0.58, "stable_charges": [0, -1], "transition_levels": [{"charges": "0/-1", "above_valence_band_eV": 0.03, "below_conduction_band_eV": 0.55, "kind": "shallow acceptor"}]}, "ground_state": {"method": "r²SCAN", "program": "our DFT code", "energy_above_hull_meV_per_atom": 0, "magnetic_order": "none"}, "notes_on_the_results": {"notes": ["VASP then ran HSE06 on two of the defect's structures and on the perfect cell, with the atoms held. Those are the states that were stable in r²SCAN or might become so, and the hybrid hasn't tested any other charge. The valence-band top is the perfect cell's highest level, moved by r²SCAN's step from its k-point to the true top, and the gap of 0.6 eV is HSE06's by our DFT code. These values leave out spin–orbit coupling, which hardly changes the ground state's gap.", "As the Fermi level rises through the gap, the defect's charge goes from 0 to −1. (0/−1) is shallow: no deeper state of its hole was found, and a hydrogen-like model with a calculated band mass of 1.5 free-electron masses binds it by roughly 0.032 eV. No positive state was found to be stable in the gap.", "Counting from the valence-band top, the study from r²SCAN's energies, in the same gap, has (0/−1) shallow, about 0.032 eV from the valence-band top by a hydrogen-like model.", "At a charge of −1, it has 4 Ni at 2.62 Å and 6 Zr at 2.99 Å, where Sn had 4 Ni at 2.65 Å and 6 Zr at 3.06 Å.", "In HSE06 some of the charge is in a band at a charge of 0, so that state is left out.", "These further numbers aren't settled. A state at a charge of 0 isn't counted, since some of the charge is in a band. If it is counted, then by HSE06's own states, at 0 and −1, (0/−1) lies 0.03 eV above the valence-band top. The energy of so spread a hole depends on the cell. At its one k-point, the perfect crystal's highest filled level lies 0.23 eV below the valence-band top, and the hole gains up to 0.14 eV by exchange with itself.", "The remaining notes are on the crystal's structure and ground state.", "Learned potentials relaxed some other structures of this formula and put them higher, and DFT didn't calculate them, so one may still be lower."], "on_the_method": {"known_error": "Only two deep acceptors' levels were checked, which were 0.06 and 0.13 eV deeper than measured."}}, "run_times": {"this_property": ["Our DFT code, r²SCAN single point (3 atoms, 6×6×6 k-mesh): 6 s on 4 vCPUs (Intel Xeon Platinum 8259CL).", "Our DFT code, HSE06 single point with band energies (3 atoms, 7×7×7 k-mesh, bands at 2 k-points): 11 s on 16 vCPUs (AMD EPYC).", "Our DFT code, r²SCAN single point with band energies (3 atoms, 7×7×7 k-mesh, bands at 4 k-points): 3 s on 4 vCPUs (AMD EPYC 9R45).", "Our DFT code, r²SCAN DFPT Γ-point phonons, permittivity and Born charges with their ground state (3 atoms, 7×7×7 k-mesh, further k-points of its own for the field's response): 17 s on 4 vCPUs (Intel Xeon Platinum 8488C).", "pydefect, finite-size charge corrections, 8 runs: 2 to 3 s each on 4 vCPUs (Intel Xeon), summing to 18 s.", "Its runs, timed or not, include those on the perfect crystal, and the semilocal search for the defect's structures."]}}